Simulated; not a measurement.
{"formula": "Na2PbNpI8", "space_group": "P2/m", "property": "magnetic ground state among collinear orders", "method": {"name": "r²SCAN+U (U = 1 eV on Np)", "program": "dft", "known_error": "Our tests don't give its error for the magnetic order of a compound of Np or Pu, and it can choose the wrong order, or give one to a crystal that really has none."}, "notes": ["The moments are spins alone, and a site's is that within a sphere whose radius is about 0.4 of its atom's shortest bond.", "A label such as I2 counts that element's sites, in the structure's order.", "The values with spin–orbit coupling rest on a further run, with no atom moved and the spins started along c. All the others leave it out. A small change in an actinide's spin doesn't show that the coupling matters little.", "The moments on neptunium are the spins alone, without the orbital moment, which opposes the spin and is usually as large or larger. The real moments on neptunium, and their order, may be quite different, or they may vanish."], "caution": "Some of these results are doubtful; see the notes after them.", "values": {"magnetic_order": "antiferromagnetic", "kind_of_order_is_decided_in_this_method": false, "net_moment_μB_per_formula_unit": 0.0, "site_moments_μB": {"Np": [3.2, -3.2], "I2": [0.05, -0.05], "I3": [0.04, -0.04]}, "with_spin_orbit": {"sizes_of_spin_moments_μB": {"Np": 3.05}}, "without_it_on_the_same_k_points": {"sizes_of_spin_moments_μB": {"Np": 3.2}}, "list_of_orders": [{"order": "the ground state's order (spins opposed in all of the Np–Np pairs at 7.22 Å, none at 7.69 Å and none at 9.35 Å)", "energy_meV_per_magnetic_atom": -0.9}, {"order": "spins opposed in none of the Np–Np pairs at 7.22 Å, all at 7.69 Å and none at 9.35 Å", "energy_meV_per_magnetic_atom": -0.9}, {"order": "spins opposed in all of the Np–Np pairs at 7.22 Å, none at 7.69 Å and all at 9.35 Å", "energy_meV_per_magnetic_atom": -0.9}, {"order": "spins opposed in none of the Np–Np pairs at 7.22 Å, all at 7.69 Å and all at 9.35 Å", "energy_meV_per_magnetic_atom": -0.8}, {"order": "parallel spins", "energy_meV_per_magnetic_atom": 0}]}, "structure": {"cell": {"a": 7.223, "b": 9.348, "c": 7.692, "beta": 92.76}, "sites": [["Na", "2i", 0, 0.2419, 0], ["Pb", "1g", 0.5, 0, 0.5], ["Np", "1h", 0.5, 0.5, 0.5], ["I", "2m", 0.2406, 0, 0.1592], ["I", "2n", 0.2516, 0.5, 0.1747], ["I", "4o", 0.2644, 0.2692, 0.6524]], "relaxed_in": "r²SCAN+U (U = 1 eV on Np)", "starting_structure": "a calculated one from the Alexandria database"}, "ground_state": {"method": "r²SCAN+U", "program": "dft", "energy_above_hull_meV_per_atom": 55}, "notes_on_the_results": {"notes": ["By their coarse meshes of k-points, the list's energies can be several meV off.", "The magnetic order is undecided, since the lowest states are too close to rank with confidence. One of them has a net moment of 3.0 μB per formula unit, and the values are for another. Spins are opposed in all of the Np–Np pairs at 7.22 Å and in none at 7.69 Å. The spins form alternating (100) layers, 7.2 Å apart. With its spins parallel, the net moment is 3.00 μB per formula unit, which counts the spin outside the spheres too. The spins lie 7.2 Å or more apart and hardly couple, so they would be paramagnetic at all but the lowest temperatures.", "This is the lowest state found from eight collinear starts. The list's distances and energies, per Np, are from rougher runs with fewer k-points, on the structure relaxed from parallel spins. With the full k-points, and relaxed only where that promised a gain, this state lies 1.0 meV per Np below parallel spins. Relaxing this order promised next to no gain, so its structure is the one to which the parallel start relaxed. The gap depends on the order: in r²SCAN+U and on the same k-points, another state, with a net moment of 3.0 μB per formula unit, has a gap that is 0.05 eV narrower. The list leaves out further states, from −0.7 up.", "The electrons with a U may settle in several states, and this is the lowest that a search found in this cell. A run that starts from free atoms' orbitals, with high parallel spins, ends instead in another insulating state. That lies 13 meV per atom above the lowest state that a search of the orbitals finds, with both on a starting guess that a learned potential had relaxed and DFT hadn't.", "The ground state's band edges weren't searched for again with spin–orbit coupling, so its gap with that may be too wide."]}}